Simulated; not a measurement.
{"material": "amorphous Al₂O₃", "defect": "Pb in place of Al", "method": "These results are calculated by density functional theory, in the hybrid HSE06 unless a key names another functional. The film is modelled by 6 periodic cells, with no surface, which were chosen from 8 for a low energy and a wide gap. First the learned potential PET-MAD-S 1.6 quenched them from the melt at about 60 K/ps, with springs to keep hot anions from pairing. r²SCAN then aged each by keeping whichever of over 100 local disturbances lowered it, and r²SCAN+rVV10 relaxed it to zero stress. Plain r²SCAN then relaxed its atoms once more. Each site is a random Al atom of a cell. The film only relaxes about the defect, and isn't melted or annealed with it, so an impurity that was there during growth may be bonded otherwise. Our plane-wave PAW DFT code relaxed each charge at fixed volume and spin, first in r²SCAN (500 eV) from distorted starts and from the neighbouring charges' structures, and then in HSE06 (450 eV) from the best of those, at the k-point (¼, ¼, ¼), with Γ too for the band edges. Spin–orbit coupling and zero-point motion are left out. Charged cells have Kumagai and Oba's correction, and vertical levels that of Gake et al., both in our own code, with the film's dielectric constants from perturbation theory in r²SCAN, at Γ in one to three of its cells.", "known_error": "In our tests, mostly on vacancies, H and main-group guests in oxides and nitrides, a site's thermodynamic level in HSE06 moved by 0.05 eV in VASP at the same structures (root mean square), by 0.2 in a cell four times as large, and by 0.2 with 60% more starts, which moved a mean of six sites by 0.1. Most hardly moved, and a few by 1 eV or more. Those starts moved HSE06's vertical levels by 0.4 eV, and formation energies in both HSE06 and r²SCAN by 0.2, apart from two sites in Si₃N₄. Where we compared them, HSE06's gaps of such cells lay from about 1.5 eV under measured ones (SiO₂ and AlN) to about 1 over (Nb₂O₅), so whether a level near an edge is in a real film's gap isn't settled.", "check_against_measurements": "In HSE06, eleven vertical levels in amorphous oxides were 0.9 eV from measured absorption, photoemission and detrapping energies (root mean square), which misses our bar of 0.6, though an absorption also has the attraction that these leave out. The error in a change was 1.2 eV, against 2.1 for predicting none. HSE06's thermodynamic levels in two silicate glasses failed against redox potentials in melts: under 80% of pairs were in order, and changes were worse than predicting none. A melt compensates each charge and these cells don't, and the errors follow the defect's charge, by about 1 eV for each unit.", "definitions": "A level is the Fermi level at which two relaxed charges are equal in energy, whatever barrier lies between them. A vertical level keeps the atoms of its first charge, and has no attraction between electron and hole. Each method's edges are its own highest filled and lowest empty levels of the same cell with nothing added. They can be tail states, and they and the film's own traps can lie on the miscoordinated atoms that a fast quench leaves. U is the level at which a charge gains an electron less that at which it loses one. It is given only at sites where every carrier is on or beside the defect, and the spin on the Pb changes in both steps with no bond between anions made or broken, so its mean needn't be the difference of the mean levels. A carrier counts as spread if under about half of it lies in a sphere of 15 atoms' volume. So small a cell can't hold a shallow, hydrogen-like state. A state with no unpaired electron is spin-restricted. Each method has its own state of each charge, which is the lowest that it found, except that one with a spread carrier has to be 0.7 eV lower to count, and one with a carrier trapped elsewhere 0.5 eV. Charges that weren't tried can be lower, as the film itself can trap further carriers. A bond is any contact within 0.45 Å of the covalent radii's sum that no third atom bridges at over 80°. Formation energies have the Fermi level at the method's own valence edge, and exchange atoms with fcc Pb and fcc Al. They leave out what the glass itself gained, where undoing the defect shows a gain. If the Pb held all the change, its formal valence would be the charge plus 3. An atom's spin or share is that in its Voronoi cell.", "charges_tried": ["+1", "0", "−1"], "site": "5 of 6", "place_angstrom": [10.48, 10.25, 8.64], "bonds_of_the_Al_that_was_there_in_r2scan": "O at 1.85, O at 1.86, O at 1.89, O at 1.91, O at 1.92 Å", "the_host_cells_atoms_by_number_of_bonds_in_r2scan": {"Al": {"4": 24, "5": 18, "6": 2}, "O": {"2": 4, "3": 58, "4": 4}}, "structure_before_relaxing_made_from_the_r2scan_host": {"lattice_angstrom": [[10.76, 0.053, -0.124], [0.053, 10.451, 0.085], [-0.123, 0.085, 10.452]], "positions_angstrom": {"Al1": [5.57, 2.21, 2.63], "Al2": [6.56, 7.58, 10.44], "Al3": [8.26, 2.24, 7.97], "Al4": [1.29, 0.27, 4.81], "Al5": [3.82, 8.8, 1.04], "Al6": [1.55, 2.89, 6.32], "Al7": [9.18, 9.46, 0.87], "Al8": [4.74, 8.93, 8.48], "Al9": [1.46, 7.59, 5.53], "Al10": [5.71, 5.03, 8.74], "Al11": [4.79, 2.95, 6.31], "Al12": [0.52, 2.79, 3.82], "Al13": [7.01, 4.79, 1.19], "Al14": [9.42, 7.19, 7.05], "Al15": [5.37, 8.27, 4.06], "Al16": [2.75, 3.85, 2.06], "Al17": [10.44, 5.08, 5.86], "Al18": [2.83, 6.94, 2.74], "Al19": [4.54, 10.47, 5.92], "Al20": [7.46, 10.22, 8.78], "Al21": [10.41, 4.63, 1.31], "Al22": [8.62, 9.51, 6.16], "Al23": [3.4, 6.16, 10.21], "Al24": [3.14, 4.82, 4.74], "Al25": [3.12, 3.59, 9.37], "Al26": [5.78, 2.25, 10.0], "Al27": [2.93, 1.21, 8.31], "Al28": [8.92, 5.18, 9.27], "Al29": [6.13, 7.31, 6.44], "Al30": [8.54, 0.95, 3.16], "Al31": [6.01, 5.14, 3.85], "Al32": [3.06, 6.56, 7.48], "Al33": [6.32, 10.14, 1.97], "Al34": [1.05, 0.19, 1.58], "Al35": [1.97, 8.87, 8.66], "Al36": [7.49, 4.44, 6.65], "Al37": [0.41, 7.01, 9.93], "Al38": [7.26, 1.35, 5.45], "Al39": [3.32, 0.72, 3.01], "Al40": [8.61, 3.69, 3.66], "Al41": [7.81, 7.52, 2.64], "Al42": [0.09, 2.44, 9.64], "Al43": [0.0, 8.19, 3.4], "O44": [5.49, 1.46, 5.67], "O45": [1.37, 1.04, 3.14], "O46": [6.76, 8.82, 3.2], "O47": [6.01, 1.39, 1.1], "O48": [0.59, 1.65, 5.54], "O49": [2.71, 6.13, 5.79], "O50": [1.42, 7.17, 3.69], "O51": [3.29, 5.27, 3.04], "O52": [8.05, 2.66, 6.27], "O53": [7.42, 4.56, 4.71], "O54": [8.45, 0.11, 4.7], "O55": [7.04, 1.45, 9.08], "O56": [8.14, 3.91, 8.41], "O57": [0.55, 8.76, 9.71], "O58": [2.18, 8.19, 7.05], "O59": [5.66, 6.67, 4.78], "O60": [8.12, 8.06, 0.96], "O61": [2.06, 6.72, 9.09], "O62": [5.58, 8.93, 0.88], "O63": [3.78, 5.03, 8.49], "O64": [10.69, 9.37, 1.88], "O65": [9.83, 6.63, 8.74], "O66": [9.94, 9.14, 7.24], "O67": [5.09, 0.41, 3.1], "O68": [5.96, 3.98, 10.24], "O69": [1.73, 2.61, 9.02], "O70": [7.2, 2.04, 3.66], "O71": [0.63, 9.15, 4.82], "O72": [3.06, 0.19, 4.79], "O73": [4.6, 7.49, 7.51], "O74": [3.69, 2.42, 2.53], "O75": [8.96, 9.92, 9.63], "O76": [0.31, 1.04, 0.32], "O77": [3.44, 9.02, 9.66], "O78": [9.87, 1.58, 8.32], "O79": [6.56, 5.89, 7.41], "O80": [1.49, 0.12, 8.21], "O81": [6.68, 6.2, 2.35], "O82": [2.82, 10.17, 1.64], "O83": [3.09, 4.43, 0.42], "O84": [3.17, 2.38, 6.88], "O85": [5.46, 9.03, 5.64], "O86": [3.96, 8.22, 3.06], "O87": [7.87, 7.94, 6.38], "O88": [8.11, 0.08, 1.75], "O89": [8.69, 4.37, 1.95], "O90": [10.12, 4.03, 10.1], "O91": [0.2, 6.18, 1.0], "O92": [7.58, 5.92, 10.23], "O93": [5.14, 6.53, 10.01], "O94": [4.21, 10.43, 7.67], "O95": [2.98, 7.2, 1.03], "O96": [8.94, 5.47, 6.64], "O97": [10.19, 4.22, 4.36], "O98": [4.72, 4.14, 5.0], "O99": [0.75, 4.2, 7.04], "O100": [7.59, 0.22, 7.0], "O101": [0.03, 6.78, 6.06], "O102": [9.26, 7.51, 3.5], "O103": [5.93, 3.94, 2.46], "O104": [5.82, 3.59, 7.51], "O105": [4.11, 2.1, 9.4], "O106": [0.99, 3.67, 2.22], "O107": [6.44, 8.82, 8.99], "O108": [2.01, 3.51, 4.68], "O109": [9.7, 2.19, 3.15], "Pb110": [10.48, 10.25, 8.64]}}, "gap_in_hse06_ev": 5.31, "gap_in_r2scan_ev": 4.22, "levels": [{"charges": "+1/0", "above_valence_edge_in_hse06_ev": 2.19, "below_conduction_edge_in_hse06_ev": 3.12, "above_valence_edge_in_r2scan_ev": 1.23}, {"charges": "0/−1", "above_valence_edge_in_hse06_ev": 2.3, "below_conduction_edge_in_hse06_ev": 3.02, "above_valence_edge_in_r2scan_ev": 1.48}], "vertical_levels": [{"from_charge": "+1", "to_charge": "0", "above_valence_edge_in_hse06_ev": 3.93, "below_conduction_edge_in_hse06_ev": 1.38}, {"from_charge": "0", "to_charge": "+1", "above_valence_edge_in_hse06_ev": 0.65, "below_conduction_edge_in_hse06_ev": 4.66}, {"from_charge": "0", "to_charge": "−1", "above_valence_edge_in_hse06_ev": 3.67, "below_conduction_edge_in_hse06_ev": 1.64}, {"from_charge": "−1", "to_charge": "0", "above_valence_edge_in_hse06_ev": 1.04, "below_conduction_edge_in_hse06_ev": 4.27}], "u_by_charge_in_hse06_ev": {"0": 0.1}, "states_in_hse06": [{"charge": "+1", "unpaired_electrons": 0, "lowest_of_the_charges_tried_at_fermi_levels": "below 2.19 eV", "formation_energy_in_r2scan_ev": 5.63, "correction_included_in_hse06_ev": 0.46, "bonds_of_the_added_Pb": "O at 2.07, O at 2.09, O at 2.09, O at 2.09, O at 2.14, O at 2.50 Å", "unpaired_electrons_tried_in_either_method": [0], "starts": {"HSE06": 1, "r²SCAN": 7}, "largest_force_ev_per_angstrom": 0.041, "relaxed_positions_of_atoms_that_moved_over_0.15_angstrom": {"Al3": [8.12, 2.37, 8.04], "Al22": [8.49, 9.45, 6.1], "Al35": [2.05, 8.74, 8.68], "Al42": [0.13, 2.6, 9.69], "O56": [8.03, 4.02, 8.48], "O66": [9.9, 9.04, 7.09], "O75": [8.82, 9.93, 9.72], "O78": [9.81, 1.91, 8.35], "O80": [1.72, 0.05, 8.14], "Pb110": [10.5, 10.39, 8.57]}}, {"charge": "0", "unpaired_electrons": 1, "carriers": "on or beside the defect", "lowest_of_the_charges_tried_at_fermi_levels": "above 2.19 eV and below 2.30 eV", "formation_energy_in_r2scan_ev": 6.86, "bonds_of_the_added_Pb": "O at 2.17, O at 2.20, O at 2.21, O at 2.24, O at 2.37 Å", "atoms_with_most_spin": [{"atom": "Pb110", "spin": 0.33}, {"atom": "O78", "spin": 0.19, "from_the_added_atom_angstrom": 2.2, "bonds": "Al at 1.76, Al at 1.77, Pb at 2.24 Å"}, {"atom": "O80", "spin": 0.15, "from_the_added_atom_angstrom": 2.2, "bonds": "Al at 1.72, Al at 1.79, Pb at 2.20 Å"}, {"atom": "O66", "spin": 0.14, "from_the_added_atom_angstrom": 2.2, "bonds": "Al at 1.75, Al at 1.82, Pb at 2.17 Å"}], "unpaired_electrons_tried_in_either_method": [1], "starts": {"HSE06": 1, "r²SCAN": 13}, "largest_force_ev_per_angstrom": 0.021, "relaxed_positions_of_atoms_that_moved_over_0.15_angstrom": {"Al3": [7.86, 2.53, 8.12], "Al10": [5.81, 4.88, 8.72], "Al22": [8.3, 9.34, 6.01], "Al27": [3.13, 1.15, 8.28], "Al29": [5.96, 7.2, 6.35], "Al36": [7.57, 4.57, 6.45], "Al42": [0.02, 2.61, 9.69], "O48": [0.62, 1.58, 5.68], "O52": [7.83, 2.76, 6.36], "O56": [7.82, 4.23, 8.46], "O59": [5.53, 6.65, 4.68], "O66": [9.76, 8.94, 6.87], "O69": [1.6, 2.68, 8.9], "O76": [0.32, 1.22, 0.37], "O78": [9.55, 2.12, 8.43], "O79": [6.3, 5.64, 7.13], "O80": [1.82, 0.05, 8.1], "O87": [7.7, 7.73, 6.33], "O90": [10.06, 4.2, 10.11], "O94": [4.43, 10.41, 7.68], "O99": [0.93, 4.29, 6.96], "O104": [5.66, 3.24, 7.87], "O105": [3.95, 2.07, 9.56], "Pb110": [10.44, 10.51, 8.21]}}, {"charge": "−1", "unpaired_electrons": 0, "carriers": "on or beside the defect", "lowest_of_the_charges_tried_at_fermi_levels": "above 2.30 eV", "formation_energy_in_r2scan_ev": 8.34, "correction_included_in_hse06_ev": 0.02, "bonds_of_the_added_Pb": "O at 2.26, O at 2.35, O at 2.36, O at 2.38 Å", "unpaired_electrons_tried_in_either_method": [0, 2], "starts": {"HSE06": 1, "r²SCAN": 17}, "largest_force_ev_per_angstrom": 0.014, "relaxed_positions_of_atoms_that_moved_over_0.15_angstrom": {"Al3": [7.69, 2.61, 8.18], "Al6": [1.6, 2.88, 6.53], "Al10": [5.79, 4.87, 8.7], "Al22": [8.23, 9.28, 5.99], "Al25": [2.92, 3.56, 9.28], "Al26": [5.6, 2.26, 10.06], "Al27": [3.31, 1.09, 8.22], "Al28": [8.87, 5.35, 9.32], "Al29": [5.89, 7.16, 6.31], "Al36": [7.57, 4.6, 6.43], "Al42": [-0.08, 2.65, 9.67], "O48": [0.64, 1.63, 5.69], "O52": [7.79, 2.78, 6.38], "O53": [7.5, 4.66, 4.61], "O55": [6.81, 1.37, 9.15], "O56": [7.72, 4.36, 8.45], "O58": [2.06, 8.08, 7.09], "O59": [5.47, 6.63, 4.63], "O66": [9.68, 8.87, 6.82], "O69": [1.46, 2.79, 8.76], "O76": [0.4, 1.35, 0.41], "O78": [9.34, 2.26, 8.56], "O79": [6.2, 5.58, 7.05], "O80": [1.95, 0.11, 8.05], "O87": [7.62, 7.66, 6.29], "O90": [10.06, 4.26, 10.13], "O92": [7.6, 6.0, 10.37], "O94": [4.57, 10.38, 7.66], "O96": [9.08, 5.39, 6.65], "O99": [1.03, 4.44, 6.91], "O100": [7.45, 0.1, 6.94], "O101": [0.01, 6.76, 5.88], "O102": [9.26, 7.68, 3.5], "O104": [5.69, 3.19, 7.88], "O105": [3.89, 2.07, 9.57], "Pb110": [10.4, 10.65, 8.01]}}]}